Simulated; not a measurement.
{"formula": "Ti3Co4Cu", "space_group": "R-3m", "property": "altermagnetism and spin splitting", "method": {"name": "r²SCAN", "program": "dft", "known_error": "Its classing of a given order agreed with a second analysis for all 137 antiferromagnets in our tests, so it is as sure as the calculated order and structure."}, "notes": ["In the calculated order, spins are opposed in 1/3 of the Co2–Co2 pairs at 2.88 Å and in 1/3 of the Co1–Co2 pairs at 2.90 Å. An element's sites are numbered as they come in the structure. The real crystal's pattern can be another.", "The remaining notes are on the crystal's structure and ground state.", "r²SCAN puts the magnetic metals Cr, Fe and Co too low in energy beside many of their compounds, so one that has been made can seem unstable, most of all where that element is among its competing phases.", "r²SCAN can give a metal moments that are too large, or that the real one lacks, and can choose the wrong order."], "caution": "The crystal's structure or ground state is in some doubt; see the notes after the results.", "structure": {"cell": {"a": 4.133, "c": 20.284}, "sites": [["Ti", "3a", 0, 0, 0], ["Ti", "6c", 0, 0, 0.243], ["Co", "6c", 0, 0, 0.121], ["Co", "6c", 0, 0, 0.3729], ["Cu", "3b", 0, 0, 0.5]], "relaxed_in": "r²SCAN", "starting_structure": "a calculated one from the Alexandria database"}, "values": {"is_altermagnet": false, "largest_spin_moment_within_a_sphere_μB": 1.19}, "ground_state": {"method": "r²SCAN", "program": "dft", "energy_above_hull_meV_per_atom": 29, "magnetic_order": "antiferromagnetic"}, "notes_on_the_results": {"notes": ["It isn't an altermagnet, since a translation takes one spin's atoms to the other's, which makes the two spins' bands the same at every k-point. None of the orders that were searched is one.", "The remaining notes are on the crystal's structure and ground state.", "In its magnetic order, a distortion strains the crystal by up to 2.6% and shifts atoms by up to 0.02 Å, which is averaged out in the structure that is given."]}}